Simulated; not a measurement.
{"formula": "LiCl", "space_group": "Fm-3m", "property": "sound speeds, the Debye temperature, and rough estimates of the thermal conductivity", "method": {"name": "Christoffel's equation for sound, starting from the crystal as relaxed in LDA", "program": "dft", "run_in": "LDA", "by_quantity": ["Debye temperature, longitudinal speed of sound, transverse speed of sound: LDA, from the elastic constants"], "in_general": "The elastic constants, from strained cells in the ground state's own method, give the speeds and the Debye temperature. Cahill's model gives the conductivity of a glass, and Slack's formula a rough one for the crystal, with no scattering calculated and the anharmonicity guessed from Poisson's ratio. In our test on 51 measured crystals, with r²SCAN's elastic constants, Slack's was typically off by a factor of 2.6, either way. The ground state's own program gives the stresses. Our own scripts fit the elastic constants to them, and apply the published formulas."}, "structure": {"cell": {"a": 4.964}, "sites": [["Li", "4a", 0, 0, 0], ["Cl", "4b", 0.5, 0.5, 0.5]], "relaxed_in": "LDA", "starting_structure": "a measured one from the Crystallography Open Database"}, "values": {"longitudinal_sound_speed_of_a_polycrystal_in_km/s": 5.81, "shear_sound_speed_of_a_polycrystal_in_km/s": 3.46, "Debye_mean_of_the_sound_speeds_in_km/s": 3.83, "highest_sound_speed_in_any_direction_in_km/s": 5.84, "lowest_sound_speed_in_any_direction_in_km/s": 3.4, "acoustic_impedance_of_a_polycrystal_in_MRayl": 13.4, "Debye_temperature_from_the_elastic_constants_in_K": 459, "least_lattice_thermal_conductivity_at_300_K_by_Cahill's_model_in_W/(m_K)": 1.0, "lattice_thermal_conductivity_at_300_K_by_Slack's_formula_in_W/(m_K)": 18.1}, "notes_on_the_results": {"notes": ["Sound, from the elastic constants by the DFT code's LDA: in a polycrystal 5.81 km/s lengthwise and 3.46 in shear, from a bulk modulus of 40.9 GPa, a shear modulus of 27.6 GPa and a density of 2.30 g/cm³. Its acoustic impedance is 13.4 MRayl.", "The three waves' speeds in km/s are 5.76, 3.50 and 3.50 along a. Over all directions they range from 3.40 to 5.84.", "Debye temperature: 459 K, from a mean speed of 3.83 km/s, which is over the single crystal's directions and weights the slowest waves most.", "Cahill's model gives 1.00 W/(m K) at 300 K for the conductivity that its lattice would have as a glass, which is roughly the least that it could have.", "Slack's formula gives 18 W/(m K) at 300 K, for 2 atoms in the primitive cell and a Grüneisen parameter of 1.39, which is only guessed from Poisson's ratio, 0.23. No scattering of phonons was calculated."]}, "run_times": {"this_calculation": ["LDA relaxation in a fixed cell for the elastic constants, 2 runs (2 atoms, 8×8×8 k-mesh, 1 step): 3 s each on 4 vCPUs (Intel Xeon)."]}}